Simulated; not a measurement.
{"formula": "WRhIr2", "space_group": "Amm2", "property": "Mössbauer parameters", "of": {"nucleus": "193Ir"}, "method": {"name": "r²SCAN", "program": "dft", "known_error": "These runs use's own PAW data, which differ from the ground state's."}, "notes": ["Spin–orbit coupling is left out, which can move the gradients at and beside W and Ir. In our tests it moved some heavy elements' by next to nothing, and Bi's in Bi₂Se₃ by over half."], "structure": {"cell": {"a": 4.38, "b": 5.489, "c": 9.523}, "sites": [["W", "2a", 0, 0, 0], ["W", "2b", 0.5, 0, 0.3346], ["Rh", "4d", 0, 0.2489, 0.2508], ["Ir", "2a", 0, 0, 0.5016], ["Ir", "2b", 0.5, 0, 0.8345], ["Ir", "4e", 0.5, 0.2491, 0.5856]], "relaxed_in": "r²SCAN", "starting_structure": "a calculated one from the Open Quantum Materials Database"}, "values": {"sites": {"Ir1": {"isomer_shift_mm_per_s": 0.64, "quadrupole_splitting_mm_per_s": -1.07, "Vzz_1e21_V_per_m2": -6.91, "asymmetry": 0.2, "Vzz_axis": "along a"}, "Ir2": {"isomer_shift_mm_per_s": 0.6, "quadrupole_splitting_mm_per_s": -0.5, "Vzz_1e21_V_per_m2": -3.07, "asymmetry": 0.6, "Vzz_axis": "along a"}, "Ir3": {"isomer_shift_mm_per_s": 0.57, "quadrupole_splitting_mm_per_s": -0.7, "Vzz_1e21_V_per_m2": -4.37, "asymmetry": 0.49, "Vzz_axis": "along a"}}, "mean_isomer_shift_mm_per_s": 0.59}, "ground_state": {"method": "r²SCAN", "program": "dft", "energy_above_hull_meV_per_atom": 0, "magnetic_order": "none"}, "notes_on_the_results": {"notes": ["The parameters are for atoms at rest. Velocities are for the γ ray of 73 keV. The splitting has the sign of eQVzz, for the ground level's tabulated quadrupole moment Q of +751 mb (Stone, IAEA, INDC(NDS)-0833, 2021). A site's number counts its element's sites in the structure's order.", "By Löwdin's projections in the DFT code, Ir1's d orbitals hold 7.86 electrons, and dxy + dx²−y² − (dxz + dyz)/2 − dz² is +0.06, with z along the axis of Vzz; Ir2's d orbitals hold 7.87 electrons, and dxy + dx²−y² − (dxz + dyz)/2 − dz² is 0.00, with z along the axis of Vzz; Ir3's d orbitals hold 7.86 electrons, and dxy + dx²−y² − (dxz + dyz)/2 − dz² is +0.01, with z along the axis of Vzz. These counts move charge from anions to cations, so they compare only between sites with like neighbours, and to about 0.03 electron. A positive imbalance makes Vzz more positive, but uneven p orbitals, which aren't counted, often outweigh it.", "The isomer shift is against Ir metal, from the density at the nucleus by a straight line that is fitted to the measured shifts of 7 sites. So few sites make the known error itself unsure, and five of them are complex ions, which we calculated in salts of our own choice."]}, "run_times": {"this_property": ["r²SCAN single point with electric field gradients (8 atoms, 3,510 k-points): 2.7 min on 4 vCPUs (Intel Xeon).", "r²SCAN single point with electric field gradients on a coarser k-mesh as a check (8 atoms, 1,728 k-points): 3.3 min on 4 vCPUs (Intel Xeon).", "r²SCAN single point (8 atoms, 768 k-points): 41 s on 4 vCPUs (AMD EPYC).", "Together these used 27 vCPU-minutes."]}}